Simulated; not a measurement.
{"material": "amorphous Y₃₇Si₃₃Al₃₀ oxynitride with 15% N", "nominal_atomic_percent": {"Al": 11.77, "N": 9.11, "O": 51.65, "Si": 12.95, "Y": 14.52}, "how_its_cells_were_made": "The learned potential PET-MAD-S 1.6 cooled 6 melts of about 101 atoms (starting temperature 3700 to 4400 K) at 82 to 97 K/ps, with its pressure corrected to DFT's, to 45% of their starting temperature, and then to 300 K in a few ps. VASP, in r²SCAN+rVV10 without spin, then relaxed each glass's atoms and volume at 0 K. Springs kept the hot anions from pairing. So fast a quench leaves more disorder than a real glass has, and the composition may really crystallise or unmix.", "cell": "Number 5 of 6. One cell's values scatter about the glass's.", "atoms_in_the_cell": {"Al": 11, "N": 9, "O": 50, "Si": 13, "Y": 14}, "structure": {"method": "A learned potential's quench, last relaxed in r²SCAN+rVV10 by our DFT code.", "cubic_cell_side_angstrom": 10.626, "positions_angstrom": {"Al": [[0.33, 8.97, 7.78], [0.08, 4.66, 1.93], [8.52, 9.92, 10.28], [7.09, 4.87, 9.63], [8.07, 6.08, 4.22], [8.9, 2.53, 10.4], [4.74, 4.92, 2.15], [2.47, 7.0, 8.74], [1.22, 10.53, 5.58], [3.07, 10.61, 8.1], [2.59, 4.5, 3.63]], "N": [[4.72, 9.42, 5.66], [10.1, 3.62, 9.07], [4.19, 8.94, 2.83], [7.64, 4.35, 7.87], [7.06, 3.19, 10.47], [8.1, 5.82, 0.19], [9.44, 7.0, 5.09], [3.63, 6.85, 7.36], [5.93, 7.9, 9.7]], "O": [[2.34, 9.94, 4.4], [0.73, 4.43, 3.56], [2.07, 3.35, 7.94], [1.26, 7.08, 6.21], [2.98, 5.51, 2.28], [8.25, 1.89, 8.71], [3.37, 6.94, 10.25], [4.74, 1.32, 4.58], [6.66, 4.47, 2.34], [6.49, 6.28, 6.15], [9.25, 2.37, 6.58], [7.79, 9.04, 6.12], [0.91, 8.9, 1.74], [9.22, 9.42, 3.74], [9.38, 0.86, 0.31], [1.35, 8.33, 9.15], [10.28, 9.59, 6.02], [4.79, 1.88, 9.96], [9.86, 10.08, 8.69], [4.48, 4.21, 3.76], [2.54, 2.62, 3.41], [4.41, 3.62, 0.95], [8.2, 1.9, 4.05], [1.79, 9.9, 7.14], [10.58, 4.87, 6.74], [1.21, 3.37, 1.17], [1.13, 1.65, 5.59], [0.08, 1.61, 2.93], [5.63, 3.59, 6.33], [9.93, 7.38, 7.7], [5.18, 6.4, 1.22], [6.43, 0.84, 6.62], [2.21, 0.73, 9.39], [9.58, 8.51, 10.59], [5.94, 1.72, 1.94], [5.4, 5.28, 9.39], [0.37, 6.23, 1.16], [9.22, 3.55, 1.31], [7.05, 10.26, 9.29], [1.3, 5.63, 8.9], [5.04, 10.02, 0.57], [3.22, 7.34, 4.63], [3.96, 1.16, 7.03], [7.85, 9.58, 1.34], [7.4, 7.35, 3.27], [9.02, 5.44, 2.75], [2.19, 1.06, 1.34], [2.6, 4.94, 5.42], [7.79, 4.49, 5.05], [4.53, 9.76, 8.54]], "Si": [[6.81, 4.75, 6.41], [3.65, 8.92, 4.43], [8.05, 4.78, 1.52], [1.44, 2.17, 2.29], [5.66, 2.61, 0.58], [8.92, 3.19, 7.91], [0.77, 4.29, 8.15], [2.79, 6.5, 5.97], [5.6, 9.55, 9.76], [4.99, 6.62, 10.21], [5.03, 0.4, 5.91], [10.4, 6.5, 6.38], [9.06, 8.69, 5.19]], "Y": [[5.6, 7.96, 7.17], [2.55, 7.49, 1.72], [8.5, 0.24, 7.16], [8.76, 0.59, 2.53], [10.03, 2.97, 4.67], [6.27, 2.93, 4.03], [0.78, 10.11, 10.59], [3.02, 2.76, 5.81], [9.51, 7.85, 2.1], [6.04, 2.32, 8.24], [10.0, 6.55, 9.82], [2.69, 2.67, 10.16], [4.08, 0.47, 2.37], [6.12, 8.31, 1.86]]}}, "density": {"method": "The volume that VASP's r²SCAN+rVV10 gave after the learned potential's quench.", "known_error": "It was 4% from the measured density (root mean square) in 45 oxide glasses and dense films.", "g_per_cm3": 3.92}, "thermal_conductivity": {"method": "Calculated by the harmonic theory of Allen and Feldman, in r²SCAN+rVV10 without spin, by our plane-wave PAW DFT code. That relaxed the cell's atoms again at its volume, to 0.003 eV/Å, and found its force constants by perturbation theory, at 500 eV and Γ. They were interpolated to 4×4×4 wavevectors, with the long-ranged forces of the Born charges. A mode's diffusivity sums its couplings to the others by the heat flux, and we gave that sum's delta function a Gaussian's standard deviation of 1.4 meV, which is four spacings of the lower half of the modes. The modes have Bose–Einstein statistics, and the structure is frozen at every temperature. Anharmonicity, the long free paths of sound waves, any electrons' heat and a film's interfaces are left out.", "known_error": "It usually reads low, and it failed its check on films. For about 55 bulk oxide glasses at room temperature, it gave a median 0.8 of the measured value, and 0.65 to 1.1 for eight in ten. About a quarter of those were measured as diffusivities, which we multiplied by our own heat capacities. For 19 oxide and nitride films the median was 0.8 too, but that range was 0.5 to 1.6, and it predicted the changes between one laboratory's films no better than assuming none. In–Zn and In–Ga–Zn oxides read 0.45 to 0.75, and no oxide of Hf or Zr could be checked. Other temperatures are nearly unchecked, and the cold values can be much lower still, as Si₃N₄'s was at 100 K.", "at_300_k_w_per_m_k": 0.886, "along_x_y_and_z_at_300_k_w_per_m_k": [0.883, 0.858, 0.915], "by_temperature_w_per_m_k": {"100 K": 0.422, "150 K": 0.598, "200 K": 0.726, "250 K": 0.818, "300 K": 0.886, "400 K": 0.974, "500 K": 1.03, "600 K": 1.06}}, "dielectric_response": {"method": "Perturbation theory in r²SCAN+rVV10 by our DFT code, on a shifted 2×2×2 mesh, with the ions' part from the harmonic modes at Γ. One soft mode can dominate that part in a cell.", "known_error": "These weren't themselves checked against measurements. In 356 oxide cells both constants were a median 2% above those of a method in VASP, whose static constant erred by about 25% against measured oxides. That one was 1.6 to 1.8 times too high for five of nine films with much La or Zr, and only 0.4 to 0.6 of the four highest measured constants, those of Nb₂O₅, SrTa₂O₆, LaLuO₃ and a bismuth borate.", "electronic_dielectric_constant": 3.36, "static_dielectric_constant": 13.4, "mean_born_charges_e": {"Al": 2.83, "N": -2.32, "O": -2.05, "Si": 3.15, "Y": 3.66}}, "run_times": ["r²SCAN+rVV10 relaxation, perturbation theory with a field and Allen–Feldman sums in our DFT code (97 atoms): 409 s on 16 vCPUs (AMD EPYC)."]}